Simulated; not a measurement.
{"formula": "Ta2Ir2GaSb", "space_group": "I-42d", "property": "effective masses", "method": {"name": "r²SCAN without spin–orbit coupling or phonons, as the bare bands' conductivity masses, averaged over each edge's carriers at 300 K", "program": "The DFT code and BoltzTraP2 26.3.1", "known_error": "In our tests against HSE06 with spin–orbit coupling, r²SCAN's mean masses were 8% off for the electrons of 12 semiconductors and 13% off for the holes of nine, which were mostly too light."}, "notes": ["A carrier's mass is the harmonic mean over directions.", "The distance to the next band is the least at one k-point, among the states within 0.1 eV of the edge.", "Spin–orbit coupling on its heavy atoms can change the masses markedly.", "Spin–orbit coupling splits a degenerate valence top, and can make the holes' density-of-states mass lighter.", "The remaining notes are on the crystal's structure and ground state.", "In an intermetallic compound, boride, carbide or silicide of a transition metal, the gap in r²SCAN can be too wide as well as too narrow."], "values": {"electron_mass_mₑ": 0.35, "electron_masses_by_direction_mₑ": {"in the ab plane": 0.29, "along c": 0.63}, "electron_density_of_states_mass_mₑ": 0.42, "effective_density_of_conduction_states_at_300_K_per_cm3": 6.9e+18, "conduction_bottom_at": "Γ", "distance_to_the_next_conduction_band_eV": 0.0, "hole_mass_mₑ": 0.69, "hole_masses_by_direction_mₑ": {"in the ab plane": 0.56, "along c": 1.2}, "hole_density_of_states_mass_mₑ": 1.2, "effective_density_of_valence_states_at_300_K_per_cm3": 3.2e+19, "valence_top_at": "Γ", "distance_to_the_next_valence_band_eV": 0.0}, "structure": {"cell": {"a": 6.103, "c": 12.18}, "sites": [["Ta", "8c", 0, 0, 0.2446], ["Ir", "8d", 0.247, 0.25, 0.125], ["Ga", "4a", 0, 0, 0], ["Sb", "4b", 0, 0, 0.5]], "relaxed_in": "r²SCAN", "starting_structure": "a calculated one from the Open Quantum Materials Database"}, "ground_state": {"method": "r²SCAN", "program": "dft", "energy_above_hull_meV_per_atom": 0, "magnetic_order": "none"}, "notes_on_the_results": {"notes": ["Two bands meet at the valence top."]}, "run_times": {"this_property": ["r²SCAN single point with band energies (12 atoms, 5×5×5 k-mesh, bands at 30 k-points): 26 s on 4 vCPUs (AMD EPYC).", "r²SCAN single point with band energies, 5 runs (12 atoms, 5×5×5 k-mesh): from 15 s (bands at 170 k-points) to 34 s (bands at 320 k-points) on 16 vCPUs (AMD EPYC), summing to 2.0 min.", "BoltzTraP2, band interpolation and Boltzmann transport (12 atoms, 7 bands, 485 irreducible k-points): 12 s on 4 vCPUs (Intel Xeon).", "Together these used 35 vCPU-minutes."]}}